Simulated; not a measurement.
{"formula": "Sr2C3", "space_group": "Fdd2", "property": "electronic permittivity and Born charges", "method": {"name": "HSE06 perturbation theory, with the ions held, on the structure from r²SCAN", "program": "dft", "known_error": "In our tests of HSE06 on 19 crystals without moments, the electronic permittivity was typically 2% from the measured one, and at worst 35% too low."}, "notes": ["The indices and the reflectance, at normal incidence, hold well below the gap and above the vibrations, and the polarisability is by Clausius and Mossotti's relation. A single permittivity is a mean over directions, and the single index and the reflectance follow from the mean electronic permittivity. The principal indices are listed lowest first, and the birefringence is their spread.", "Tensors have x along a and y in the plane of a and b, and a Born tensor is that of the atom at its site's listed position, with a row for each direction of the field. An element's sites are numbered in the structure's order.", "The structure's stability wasn't tested in HSE06.", "The remaining notes are on the crystal's structure and ground state.", "The gap in r²SCAN is typically 20 to 30% too narrow, by our tests."], "caution": "Some of these results are doubtful; see the notes after them.", "structure": {"cell": {"a": 10.447, "b": 17.592, "c": 4.109}, "sites": [["Sr", "16b", 0.1092, 0.1886, 0], ["C", "8a", 0, 0, 0.2448], ["C", "16b", 0.1037, 0.0438, 0.2431]], "relaxed_in": "r²SCAN", "starting_structure": "a guess, made by putting other elements into another crystal's structure, and relaxing or resizing it with learned potentials"}, "values": {"electronic_permittivity": 5.87, "refractive_index": 2.42, "principal_refractive_indices": [2.179, 2.394, 2.671], "birefringence": 0.492, "reflectance_below_the_gap": 0.173, "electronic_polarisability_Å3_per_formula_unit": 13.9, "electronic_permittivity_tensor": [[7.13, 0, 0], [0, 5.73, 0], [0, 0, 4.75]], "born_charges_e": [{"site": "Sr", "mean": 2.31, "tensor": [[2.53, 0.84, 0.03], [0.12, 2.17, 0.03], [0.08, -0.02, 2.23]]}, {"site": "C1", "mean": 0.88, "tensor": [[2.73, 2.89, 0], [2.92, 1.02, 0], [0, 0, -1.12]]}, {"site": "C2", "mean": -2.75, "tensor": [[-3.89, -0.93, 0.01], [-1.44, -2.69, 0.07], [0, 0.12, -1.68]]}]}, "ground_state": {"method": "r²SCAN", "program": "dft", "energy_above_hull_meV_per_atom": 22, "magnetic_order": "none"}, "notes_on_the_results": {"notes": ["Where the gap without exact exchange is narrow or closed, as it is here, HSE06's electronic permittivity can be far off.", "The remaining notes are on the crystal's structure and ground state.", "In a separate calculation of its elastic constants at 0 K, a strain lowered the structure's energy, so it came out mechanically unstable. These values are for it undistorted.", "The crystal lies 22 meV per atom above another structure of this formula, one from our own calculations in space group C2/m."]}, "run_times": {"this_property": ["HSE06 single point (10 atoms, 20 k-points): 19 s on 16 vCPUs (Intel Xeon).", "HSE06 DFPT permittivity and Born charges with their ground state (10 atoms, 20 k-points, further k-points of its own for the field's response): 21 s on 16 vCPUs (AMD EPYC).", "Together these used 11 vCPU-minutes."]}}